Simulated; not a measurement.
{"formula": "HgCd2S3", "space_group": "Cc", "property": "point defect", "of": {"defect": "Ni on Cd's site", "site": ["Cd", "4a", 0.4985, 0.0829, 0.5002]}, "method": {"name": "HSE06 supercell at one k-point, with the atoms held where r²SCAN+rVV10 left them after a search in PBEsol, and corrected for its size", "program": "VASP 6.6.1, with our DFT code for the band gap and the permittivities, and pydefect 0.10.1 for the correction", "known_error": "Twelve levels of V to Ni in five semiconductors, none an oxide or halide, lay 0.2 eV too near the valence band on average and up to 0.75."}, "notes": ["Charges from +2 to −2 were calculated, in a supercell of 48 atoms whose images lie 11.0 Å apart. There, at one mean-value k-point, away from Γ, VASP relaxed 23 defect structures with PBEsol, and then, with r²SCAN+rVV10, the best at each charge that the defect held. A relaxation stops, often at its first step in the second functional, once it is predicted to gain under 4 meV more in the first or 8 meV in the second, and that gain is counted. One that runs out of steps may have up to 50 meV left. The size correction (after Kumagai and Oba) uses a static permittivity of 11.8 to 12.6 by axis. Of two sites it is on the one that is lowest at a charge of 0, by 0.00 eV in PBEsol. Its other charges were started only there, and on another site its levels may differ.", "VASP then ran HSE06 on four of the defect's structures and on the perfect cell, with the atoms held. Those are the states that were stable in r²SCAN or might become so, and the hybrid hasn't tested any other charge. The valence-band top is the perfect cell's highest level, moved by r²SCAN's step from its k-point to the true top, and the gap of 1.5 eV is HSE06's by our DFT code. These values leave out spin–orbit coupling, which hardly changes the ground state's gap.", "Where Ni has a partly filled d or f shell, its levels are less sure, since its structures and spins are r²SCAN's, and a hybrid too can misplace such a shell.", "An electron that might trap itself beside it wasn't sought. Places off the site weren't searched at a charge of 0, and so small an ion may lie lower at one. Only the nearest neighbours are listed, so longer bonds may be left out.", "The remaining notes are on the crystal's structure and ground state.", "Without spin–orbit coupling, a narrow gap in r²SCAN+rVV10 of a compound of Sb, Te, Hg or Tl can be too wide as well as too narrow."], "structure": {"cell": {"a": 7.182, "b": 12.436, "c": 7.188, "beta": 109.53}, "sites": [["Hg", "4a", 0, 0.0841, 0], ["Cd", "4a", 0.0001, 0.25, 0.5002], ["Cd", "4a", 0.4985, 0.0829, 0.5002], ["S", "4a", 0.3729, 0.4159, 0.123], ["S", "4a", 0.3739, 0.2483, 0.6266], ["S", "4a", 0.3774, 0.0837, 0.1266]], "relaxed_in": "r²SCAN+rVV10", "starting_structure": "a calculated one from the Alexandria database"}, "values": {"host_band_gap_eV": 1.52, "stable_charges": [0], "transition_levels": []}, "ground_state": {"method": "r²SCAN+rVV10", "program": "our DFT code", "energy_above_hull_meV_per_atom": 18, "magnetic_order": "none"}, "notes_on_the_results": {"notes": ["The defect is neutral at every Fermi level, with no level found in the gap. No positive state was found to be stable in the gap (though the crossing (+1/0) lies only 0.13 eV inside the valence band). No negative state was found to be stable in the gap (though the crossing (0/−1) lies only 0.44 eV inside the conduction band).", "Counting from the valence-band top, the study from r²SCAN+rVV10's energies, in the same gap, has (+1/0) at 0.33 eV.", "At a charge of 0, with two unpaired electrons and 87% of the atoms' spin on one Ni, it has 4 S at 2.29 Å, where Cd had 4 S at 2.53 Å."]}, "run_times": {"this_property": ["Our DFT code, r²SCAN single point, 2 runs (12 atoms): 10 s (32 k-points) and 32 s (135 k-points) on 4 vCPUs (AMD EPYC).", "Our DFT code, r²SCAN single point with band energies (12 atoms, 84 k-points, bands at 150 k-points): 22 s on 16 vCPUs (AMD EPYC).", "Our DFT code, r²SCAN single point with band energies, 2 runs (12 atoms): 18 s (4×4×4 k-mesh, bands at 4 k-points) and 33 s (84 k-points, bands at 5 k-points) on 4 vCPUs (AMD EPYC).", "Our DFT code, HSE06 single point (12 atoms, 63 k-points): 2.4 min on 16 vCPUs (AMD EPYC).", "Our DFT code, r²SCAN DFPT Γ-point phonons, permittivity and Born charges with their ground state (12 atoms, 84 k-points, 288-point k-mesh for the density and further k-points of its own for the field's response): 5.0 min on 16 vCPUs (AMD EPYC).", "pydefect, finite-size charge corrections, 27 runs: 1 to 3 s each on 4 vCPUs, summing to 55 s.", "Its runs, timed or not, include those on the perfect crystal, and the semilocal search for the defect's structures."]}}